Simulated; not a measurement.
{"formula": "SrO", "space_group": "Fm-3m", "property": "point defect", "of": {"defect": "Ba on Sr's site"}, "method": {"name": "HSE06 supercell at one k-point, with the atoms held where r²SCAN left them after a search in PBEsol, and corrected for its size", "program": "VASP 6.6.1, with our DFT code for the band gap and the permittivities, and pydefect 0.10.1 for the correction", "known_error": "This sort of defect wasn't checked systematically, but donors' levels deeper than 0.1 eV were 0.3 eV from measured ones on average, and anion vacancies' 0.5 eV; it binds localised holes less deeply than our study in r²SCAN, by up to 2 eV in the widest gaps."}, "notes": ["An electron that might trap itself beside it wasn't sought.", "The remaining notes are on the crystal's structure and ground state.", "The gap in r²SCAN is typically 20 to 30% too narrow, by our tests."], "caution": "Some of these results are doubtful; see the notes after them.", "structure": {"cell": {"a": 5.16}, "sites": [["Sr", "4a", 0, 0, 0], ["O", "4b", 0.5, 0.5, 0.5]], "relaxed_in": "r²SCAN", "starting_structure": "a measured one from the Crystallography Open Database"}, "values": {"stable_charges": null, "transition_levels": null}, "ground_state": {"method": "r²SCAN", "program": "our DFT code", "energy_above_hull_meV_per_atom": 0, "magnetic_order": "none"}, "notes_on_the_results": {"notes": ["Charges from +2 to −2 were calculated, in a supercell of 54 atoms whose images lie 10.9 Å apart. There, at one mean-value k-point, away from Γ, VASP relaxed 14 defect structures with PBEsol, and then, with r²SCAN, the best at each charge that the defect held. A relaxation stops, often at its first step in the second functional, once it is predicted to gain under 4 meV more in the first or 8 meV in the second, and that gain is counted. One that runs out of steps may have up to 50 meV left. The size correction (after Kumagai and Oba) uses a static permittivity of 17.0.", "VASP then ran HSE06 on two of the defect's structures and on the perfect cell, with the atoms held. Those are the states that were stable in r²SCAN or might become so, and the hybrid hasn't tested any other charge. The valence-band top is the perfect cell's highest level, moved by r²SCAN's step from its k-point to the true top, and the gap of 4.8 eV is HSE06's by our DFT code.", "Its levels in HSE06 aren't settled, since the study in r²SCAN, with self-interaction taken out, traps a hole on it, and the hybrid binds it less than that study does, and by under 0.6 eV if at all, on a structure from that study.", "Counting from the valence-band top, the study from r²SCAN's energies, in the same gap, has (+1/0) at 0.56 eV. That study's energy at a charge of +1 isn't plain r²SCAN's, whose self-interaction tends to spread a carrier. The trapped hole's energy is taken from its orbital, as calculated in the same structure without that carrier.", "These further numbers aren't settled. By HSE06's own states, at +1 and 0, (+1/0) lies 0.19 eV above the valence-band top.", "The remaining notes are on the crystal's structure and ground state.", "Learned potentials relaxed some other structures of this formula and put them higher, and DFT didn't calculate them, so one may still be lower."]}, "run_times": {"this_property": ["Our DFT code, r²SCAN single point (2 atoms, 7×7×7 k-mesh): 2 s on 4 vCPUs (AMD EPYC).", "Our DFT code, HSE06 single point with band energies (2 atoms, 5×5×5 k-mesh, bands at 2 k-points): 4 s on 16 vCPUs (AMD EPYC).", "Our DFT code, r²SCAN single point with band energies (2 atoms, 8×8×8 k-mesh, bands at 4 k-points): 2 s on 4 vCPUs (AMD EPYC).", "Our DFT code, r²SCAN DFPT Γ-point phonons, permittivity and Born charges with their ground state (2 atoms, 7×7×7 k-mesh, 7×7×7 k-mesh for the density and further k-points of its own for the field's response): 7 s on 4 vCPUs (AMD EPYC).", "pydefect, finite-size charge corrections, 16 runs: 2 to 4 s each on 4 vCPUs, summing to 36 s.", "Its runs, timed or not, include those on the perfect crystal, and the semilocal search for the defect's structures."]}}